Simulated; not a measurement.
{"material": "perovskite BaTiO₃ with 1 C for Ti in 8 formula units, stress-free", "wanted": "its permittivity, soft modes and gap, as a capacitor's dielectric", "series": ["perovskite BaTiO₃ with 1 M for Ti in 8 formula units, stress-free: M changes", "perovskite ATiO₃ with 1 C for Ti in 8 formula units, stress-free: A changes", "perovskite BaMO₃ with 1 C for M in 8 formula units, stress-free: M changes"], "method": "Plane-wave PAW DFT in VASP 6.6.1 (a patched build, r10), at 0 K and without spin, in a neutral periodic cell, Ba₈Ti₇CO₂₄. It has a cutoff of 600 eV, mostly the GW potentials, a correction for Pulay stress, and 8 k-points, moved a quarter of a step off Γ. The learned potential PET-MAD searched for distortions from 34 shaken starts, and PBEsol relaxed its lowest 3 minima and went on from the lowest. Each functional relaxed the atoms and the lattice itself, and went on downhill wherever a vibration at Γ was unstable, alone or with a strain, whose stiffness was taken from the learned potential. So only distortions with this cell's period were tried. Force constants are by central differences: along all 117 directions in PBEsol, and along the soft and polar ones (15 in r²SCAN+rVV10 and 14 in the LDA) in the others, with PBEsol's between the rest. Optical permittivities and Born charges are by perturbation theory, which VASP doesn't have for meta-GGAs. So each permittivity that is labelled r²SCAN+rVV10 has that functional's structure and forces, but PBEsol's optical part and Born charges on that structure. For fields of 1 MV/cm, the atoms are relaxed at fixed strain under the field's forces on their zero-field Born charges, with the symmetry that the field leaves. Gaps are on a finer mesh through Γ. A hybrid's is for the r²SCAN+rVV10 structure, as PBEsol's gap there plus the hybrid's change from it on a coarse mesh. The dielectric-dependent hybrid is PBE0 with its share of exact exchange set to 1 over PBEsol's mean optical permittivity there.", "definitions": "Permittivities are relative and at fixed strain, for one domain with classical ions at 0 K, and have no part from moving walls, hopping defects or carriers. a, b and c are the conventional axes of the ideal perovskite structure, as this cell deforms them. Where it shears them, values along a, b and c are along the three perpendicular directions that lie nearest to them. A mean is a third of the trace. A numerical range is for every force constant being 0.1 eV/Å² stiffer or softer, and a permittivity is given as over a value where a direction that carries a dipole is too flat to resolve. The permittivity between two fields is the change in electric displacement over the change in field, each applied to the relaxed cell. An axis's soft mode is the lowest transverse vibration that gives at least a tenth of the ions' permittivity along it, or else the one that gives most. Where several give about a tenth, a slight change in the forces can change which that is. A negative frequency is an imaginary one. A polar distortion is one that allows a polarisation which the ions on their ideal sites wouldn't, and may be only a dopant's off-centring. Shifts are from the nearest ideal sites, less the anions' mean shift. Their polarisation has no part from the electrons, and includes that of the atoms that move around a dopant or vacancy, which isn't ferroelectricity. Space groups hold within 0.012 Å, and coordinations are Hoppe's effective ones. A cell's framework is the bonds of the cations on Ti's sites, up to 1.3 times each one's mean length. The cell counts as its phase while it keeps most of the ideal framework's bonds, gains few others, and keeps roughly its shape, so it may be tilted, distorted, or rebuilt around a dopant.", "known_errors": ["Against measurements, where the first method is judged by marks that were set beforehand. In these checks alone, a cell with any polar distortion counts as having a 1/ε of 0, since none of the measured crystals is ferroelectric.", "1/ε of titanates and KTaO₃ at room temperature, in r²SCAN+rVV10, PBEsol and the LDA: 5 values are off by a mean 46%, 61% and 32%, or with signs −43%, −61% and −12% (mark 20%). That misses. Scored again afterwards, with each polar cell's own permittivity: 5 values are off by a mean 36%, 42% and 32%, or with signs −33%, −41% and −12%.", "1/ε of rutile, titanates and BaZrO₃ under 50 K, in r²SCAN+rVV10, PBEsol and the LDA: 6 values are off by a mean 32%, 49% and 31%, or with signs −27%, −49% and −2.7% (mark 20%). That misses.", "1/ε between undoped oxides or their axes, in r²SCAN+rVV10, PBEsol and the LDA: 20 changes are off by 23%, 24% and 26% of their mean size (mark 50%); the sign is right in 20, 20 and 20 of 20 (mark 80%). That passes. Scored again afterwards, with each polar cell's own permittivity: 20 changes are off by 24%, 26% and 26% of their mean size; the sign is right in 20, 19 and 20 of 20.", "1/ε with doping or alloying, in rutile, perovskites and MgO, where Al in rutile has only a sign, in r²SCAN+rVV10, PBEsol and the LDA: 7 changes are off by 132%, 122% and 136% of their mean size (mark 50%); the sign is right in 8, 5 and 7 of 10 (mark 80%). That misses. Scored again afterwards, with each polar cell's own permittivity: 7 changes are off by 62%, 72% and 63% of their mean size; the sign is right in 8, 6 and 7 of 10.", "Whether a crystal, alloy or strained film is ferroelectric when cold, in r²SCAN+rVV10, PBEsol and the LDA: it's right in 17, 15 and 17 of 19 (mark 80%). That passes.", "SrTiO₃'s permittivity between ±1 MV/cm at room temperature, from a fit that is probably extrapolated, and which of two directions in rutile a field lowers more, in r²SCAN+rVV10, PBEsol and the LDA: 1 value is off by 39%, 54% and 17%, or with signs 39%, 54% and 17% (mark 30%); the sign is right in 1, 1 and 1 of 1 (mark 100%). That misses.", "Undoped oxides' soft modes at room temperature, in r²SCAN+rVV10, PBEsol and the LDA: 11 values are off by a mean 17%, 27% and 15%, or with signs −14%, −27% and −9% (mark 15%). That misses.", "Undoped oxides' lattice constants at room temperature, in r²SCAN+rVV10, PBEsol and the LDA: 12 values are off by a mean 0.2%, 0.3% and 1.2%, or with signs −0.2%, −0.3% and −1.2% (mark 0.5%). That passes.", "Undoped oxides' optical permittivity, which for the first method is PBEsol's on its structure, in r²SCAN+rVV10, PBEsol and the LDA: 7 values are off by a mean 15%, 16% and 15%, or with signs 15%, 16% and 15% (mark 10%). That misses.", "Undoped oxides' gaps, mostly optical ones, in HSE06, the dielectric-dependent hybrid, r²SCAN+rVV10, PBEsol and the LDA: 18 values are off by a mean 8%, 6%, 29%, 42% and 40%, or with signs −2.6%, 3.0%, −29%, −42% and −40% (mark 10%); 11 changes are off by 38%, 20%, 38%, 48% and 43% of their mean size (mark 50%); the sign is right in 10, 11, 10, 9 and 10 of 11 (mark 80%). That passes.", "A ferroelectric cell's permittivity is that of one frozen domain. So a dopant or strain that makes it more polar can lower it here, and yet raise it at room temperature, by bringing the Curie point nearer. No such permittivity has a check against measurements.", "A finer k-mesh moved a soft mode's force constant by up to 0.1 eV/Å² in rutile, anatase and SrTiO₃, which is about 3% of a permittivity of 100, and 30% of one of 1,000. Equivalent axes can differ by as much. Four cases were repeated whole on finer meshes, which moved their gaps by under 1%.", "In the first 63 repeats in Quantum ESPRESSO, with other potentials, PBEsol's 1/ε differed by a median 3%. Soft crystals differed more: KTaO₃'s permittivity was about 330 here and 2,500 there, and BaO's 109 and 75.", "A doped cell is one arrangement, and not an average over them. So the arrangement, and the cell's shape, can decide the sign of a change, and of a trend with the share.", "The learned potential slightly favours polar forms. Of the first 135 cells that were searched again from another seed, two ended lower, by 1 and 4 meV per formula unit. "], "doubts": ["Some of these results are doubtful; see the notes after them."], "static_permittivity_along_a_b_c": {"r²SCAN+rVV10": [42.4, 42.4, 42.4], "PBEsol": [47.1, 47.1, 47.1], "LDA": [66.7, 66.7, 66.7]}, "mean_static_permittivity": {"r²SCAN+rVV10": 42.4, "PBEsol": 47.1, "LDA": 66.7}, "principal_static_permittivities": {"r²SCAN+rVV10": [29.2, 49.1, 49.1], "PBEsol": [33.1, 54.1, 54.1], "LDA": [48.7, 75.8, 75.8]}, "optical_permittivity_along_a_b_c": {"PBEsol on the r²SCAN+rVV10 structure": [5.36, 5.36, 5.36], "PBEsol": [5.4, 5.4, 5.4], "LDA": [5.6, 5.6, 5.6]}, "along c (the most polarisable axis in PBEsol)": {"static_permittivity's_numerical_range": {"r²SCAN+rVV10": [41.6, 43.4], "PBEsol": [46.0, 48.2], "LDA": [64.7, 68.9]}, "permittivity_between_fields_of_±1_MV_per_cm": {"r²SCAN+rVV10": 47.3, "PBEsol": 54.6, "LDA": 149}, "polarisation_gained_in_each_field_uC_per_cm2": {"r²SCAN+rVV10": [3.2, 4.99], "PBEsol": [3.52, 5.97], "LDA": [4.53, 21.63]}, "energy_stored_in_each_field_J_per_cm3": {"r²SCAN+rVV10": [1.53, 2.8], "PBEsol": [1.68, 3.45], "LDA": [2.08, 9.06]}}, "soft_mode_along_a_b_c_per_cm": {"r²SCAN+rVV10": [171, 171, 171], "PBEsol": [160, 160, 160], "LDA": [155, 155, 155]}, "its_share_of_the_ions'_permittivity": {"r²SCAN+rVV10": [0.23, 0.23, 0.23], "PBEsol": [0.24, 0.24, 0.24], "LDA": [0.11, 0.11, 0.11]}, "the_cell's_lowest_and_highest_optical_vibration_per_cm": {"PBEsol": [86, 1379]}, "gap_eV": {"r²SCAN+rVV10": 2.8, "PBEsol": 2.39, "LDA": 2.2, "HSE06": 3.95, "dielectric-dependent hybrid": 4.12}, "dielectric-dependent_hybrid's_share_of_exact_exchange": 0.187, "space_group": {"r²SCAN+rVV10": "R3m, with a polar distortion", "PBEsol": "R3m, with a polar distortion", "LDA": "R3m, with a polar distortion"}, "a_b_c_A": {"r²SCAN+rVV10": [4.02, 4.02, 4.02], "PBEsol": [4.005, 4.005, 4.005], "LDA": [3.961, 3.961, 3.961]}, "angles_deg": {"r²SCAN+rVV10": [90.7, 90.7, 89.3], "PBEsol": [90.7, 90.7, 89.3], "LDA": [90.6, 90.6, 89.4]}, "volume_per_formula_unit_A3": {"r²SCAN+rVV10": 64.94, "PBEsol": 64.23, "LDA": 62.12}, "mean_polar_shift_of_Ti_along_a_b_c_A": {"r²SCAN+rVV10": [-0.122, -0.122, 0.122], "PBEsol": [-0.119, -0.119, 0.119], "LDA": [-0.094, -0.094, 0.094]}, "polarisation_of_the_ions'_shifts_by_formal_charges_uC_per_cm2": {"r²SCAN+rVV10": 39.3, "PBEsol": 39.4, "LDA": 35.2}, "mean_angle_at_the_anions_that_join_octahedra_deg": {"r²SCAN+rVV10": 167.5, "PBEsol": 167.5, "LDA": 169.0}, "what_explains_them_in_r²SCAN+rVV10": {"by_element": {"Ba": {"mean_bond_A": 2.837, "shortest_bond_A": 2.667, "coordination": 11.7, "largest_shift_A": 0.34, "mean_PBEsol_born_charge_along_a_b_c_e": [2.8, 2.8, 2.8]}, "Ti": {"mean_bond_A": 1.924, "shortest_bond_A": 1.716, "coordination": 4.7, "largest_shift_A": 0.28, "mean_PBEsol_born_charge_along_a_b_c_e": [5.69, 5.69, 5.69]}, "C": {"mean_bond_A": 1.291, "shortest_bond_A": 1.291, "coordination": 3.0, "largest_shift_A": 1.09, "mean_PBEsol_born_charge_along_a_b_c_e": [2.57, 2.57, 2.57]}, "O": {"largest_shift_A": 0.34, "mean_PBEsol_born_charge_along_a_b_c_e": [-2.7, -2.7, -2.7]}}, "framework's_bonds": {"ideal": 48, "lost": 6, "new": 0}, "valence_edge": {"over_the_mean_potential_at_the_oxygen_cores_eV": 122.2, "elements'_shares": {"O": 0.99}}, "conduction_edge": {"over_the_mean_potential_at_the_oxygen_cores_eV": 125.0, "elements'_shares": {"Ti": 0.9, "O": 0.09}}}, "changes": {"from": "perovskite BaTiO₃, stress-free", "1000 over the mean static permittivity": {"r²SCAN+rVV10": 3.1, "PBEsol": 3.3, "LDA": 3.8, "methods_agree_on_the_sign": "yes"}, "the permittivity between fields of ±1 MV/cm along the most polarisable axis": {"r²SCAN+rVV10": -6.1, "PBEsol": -11.8, "LDA": -110.0, "methods_agree_on_the_sign": "yes"}, "the gap, in eV": {"r²SCAN+rVV10": 0.05, "PBEsol": 0.07, "LDA": 0.07, "HSE06": 0.08, "dielectric-dependent hybrid": 0.24, "methods_agree_on_the_sign": "yes"}}, "r²SCAN+rVV10_structure": {"cell_A": [[8.039, 0.048, -0.048], [0.047, 8.039, -0.048], [-0.047, -0.047, 8.039]], "fractional_positions": {"Ba": "0.9827 0.9827 0.0173; 0.9984 0.9984 0.5003; 0.9984 0.4997 0.0016; 0.0057 0.4947 0.5053; 0.4997 0.9984 0.0016; 0.4947 0.0057 0.5053; 0.4947 0.4947 0.9943; 0.4933 0.4933 0.5067", "Ti": "0.2421 0.2421 0.2603; 0.2432 0.7442 0.2558; 0.2421 0.7397 0.7579; 0.7442 0.2432 0.2558; 0.7397 0.2421 0.7579; 0.7366 0.7366 0.2634; 0.7442 0.7442 0.7568", "C": "0.1790 0.1790 0.8210", "O": "0.2402 0.2402 0.9574; 0.0052 0.2535 0.2397; 0.2535 0.0052 0.2397; 0.2543 0.2543 0.4733; 0.0426 0.2402 0.7598; 0.2402 0.0426 0.7598; 0.2535 0.7603 0.9948; 0.0076 0.7499 0.2501; 0.2547 0.5069 0.2375; 0.2547 0.7625 0.4931; 0.0052 0.7603 0.7465; 0.2543 0.5267 0.7457; 0.7603 0.2535 0.9948; 0.5069 0.2547 0.2375; 0.7499 0.0076 0.2501; 0.7625 0.2547 0.4931; 0.5267 0.2543 0.7457; 0.7603 0.0052 0.7465; 0.7499 0.7499 0.9924; 0.5061 0.7518 0.2482; 0.7518 0.5061 0.2482; 0.7518 0.7518 0.4939; 0.5069 0.7625 0.7453; 0.7625 0.5069 0.7453"}}, "notes_on_the_results": {"doubts": ["The functionals end in different forms of the perovskite cell, whose framework's bonds number 42 in r²SCAN+rVV10, 45 in PBEsol and 45 in the LDA.", "In the LDA a field of 1 MV/cm seems to switch the cell to another polarisation or form, which may even lie slightly lower, so the permittivity between the fields includes that jump, and may not be reversible.", "In r²SCAN+rVV10, PBEsol and the LDA the cell is polar, so its permittivity may be a frozen ferroelectric's, and far from that at room temperature."]}, "run_times": ["a search with the learned potential PET-MAD (40 atoms): 308 s on 16 vCPUs (AMD EPYC).", "PBEsol relaxation in VASP, 4 runs (40 atoms): 390 to 580 s each on 32 vCPUs (AMD EPYC, Intel Xeon).", "PBEsol forces on displaced atoms in VASP, 3 runs (40 atoms): 1,944 to 2,542 s each on 32 vCPUs (AMD EPYC).", "r²SCAN+rVV10 relaxation in VASP (40 atoms): 1,616 s on 32 vCPUs (AMD EPYC).", "PBEsol permittivity and Born charges by perturbation theory in VASP, 2 runs (40 atoms): 2,357 to 2,607 s each on 32 vCPUs (AMD EPYC, Intel Xeon).", "r²SCAN+rVV10 forces on displaced atoms in VASP, 3 runs (40 atoms): 1,081 to 1,391 s each on 32 vCPUs (AMD EPYC, Intel Xeon).", "r²SCAN+rVV10 relaxation under constant forces in VASP, 3 runs (40 atoms): 829 to 1,720 s each on 32 vCPUs (AMD EPYC, Intel Xeon).", "r²SCAN+rVV10 levels on a fine mesh in VASP (40 atoms): 1,141 s on 32 vCPUs (AMD EPYC).", "PBEsol relaxation under constant forces in VASP, 2 runs (40 atoms): 315 to 406 s each on 32 vCPUs (AMD EPYC).", "PBEsol levels on a fine mesh in VASP, 2 runs (40 atoms): 424 to 580 s each on 32 vCPUs (AMD EPYC, Intel Xeon).", "LDA relaxation in VASP (40 atoms): 391 s on 32 vCPUs (Intel Xeon).", "LDA forces on displaced atoms in VASP, 2 runs (40 atoms): 281 to 773 s each on 32 vCPUs (AMD EPYC).", "LDA permittivity and Born charges by perturbation theory in VASP (40 atoms): 1,251 s on 32 vCPUs (AMD EPYC).", "LDA relaxation under constant forces in VASP, 2 runs (40 atoms): 249 to 1,231 s each on 32 vCPUs (AMD EPYC).", "LDA levels on a fine mesh in VASP (40 atoms): 551 s on 32 vCPUs (AMD EPYC).", "HSE06 single point in VASP (40 atoms): 778 s on 32 vCPUs (Intel Xeon).", "dielectric-dependent hybrid single point in VASP (40 atoms): 644 s on 32 vCPUs (AMD EPYC)."]}